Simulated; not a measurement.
{"formula": "Zn2P2O7", "space_group": "C2/c", "property": "refractive index and optical absorption", "method": {"name": "r²SCAN by independent particles, moved to HSE06's gap, without excitons, local fields, phonons or spin–orbit coupling", "program": "dft", "known_error": "In our tests on 54 crystals with direct gaps over 1.2 eV, it missed the refractive index measured below the gap by 3% on average, while Abbe numbers were about a quarter too high, and absorption near the edge was often only half the measured."}, "notes": ["Coordinates of k are in the reciprocal axes of the conventional cell.", "The remaining notes are on the crystal's structure and ground state.", "The gap in r²SCAN is typically 20 to 30% too narrow, by our tests."], "structure": {"cell": {"a": 19.649, "b": 8.263, "c": 9.131, "beta": 99.79}, "sites": [["Zn", "8f", 0.0143, 0.1873, 0.0399], ["Zn", "8f", 0.1632, 0.3184, 0.1617], ["Zn", "8f", 0.1842, 0.3117, 0.7104], ["P", "8f", 0.0658, 0.4794, 0.8614], ["P", "8f", 0.1027, 0.0083, 0.3198], ["P", "8f", 0.2385, 0.0199, 0.5374], ["O", "4e", 0, 0.5897, 0.25], ["O", "8f", 0.0405, 0.0062, 0.9], ["O", "8f", 0.0495, 0.3616, 0.4272], ["O", "8f", 0.0829, 0.3438, 0.9759], ["O", "8f", 0.0942, 0.152, 0.2127], ["O", "8f", 0.1199, 0.1445, 0.7466], ["O", "8f", 0.1233, 0.493, 0.7677], ["O", "8f", 0.1642, 0.0623, 0.4488], ["O", "8f", 0.2113, 0.4896, 0.5729], ["O", "8f", 0.2344, 0.1419, 0.1168], ["O", "8f", 0.2454, 0.3394, 0.3547]], "relaxed_in": "r²SCAN", "starting_structure": "a measured one from the Crystallography Open Database"}, "values": {"refractive_index_at_long_wavelengths": 1.68, "electronic_permittivity": 2.81, "refractive_index_at_589_nm": 1.69, "refractive_index_at_589_nm_by_polarisation": {"at 31° from c": 1.67, "at 21° from a": 1.7, "along b": 1.7}, "birefringence_at_long_wavelengths": 0.035, "birefringence_at_589_nm": 0.036, "abbe_number": 76, "onset_of_direct_absorption_at_1_per_μm_eV": 6.92, "onset_above_band_gap_eV": 0.98, "onset_of_direct_absorption_at_10_per_μm_eV": 8.02, "direct_absorption_at_589_nm_per_μm": 0, "efficiency_of_an_ideal_solar_cell_0.5_μm_thick_by_direct_absorption_percent": 0.0}, "ground_state": {"method": "r²SCAN", "program": "dft", "energy_above_hull_meV_per_atom": 0, "magnetic_order": "none"}, "notes_on_the_results": {"notes": ["Every transition is moved up by 1.38 eV, which makes the least direct gap 6.09 eV, as in HSE06. The band gap in HSE06 is 5.94 eV, and without phonons nothing is absorbed between the two.", "The transition across r²SCAN's least direct gap, at a point near k = (0.2, 0, −0.07), is forbidden or nearly so: its Kane energy 2|p|²/m is under 0.01 eV. The first transition at that point whose mean Kane energy is 1 eV or more lies 2.34 eV higher.", "Direct absorption that is under 1 per μm, but can still matter in a thick piece, begins at the least direct gap of 6.09 eV.", "Some polarisation reaches 1 per μm at 6.80 eV, and at 7.38 eV all of them do, a spread of 0.58 eV. The first polarisation lies at 33° from c and the last at 36° from a, 84° apart.", "Up to 13 eV, the mean ε₂, smoothed by 0.1 eV, has a peak of 3.8 at 12.0 eV.", "The onsets share the error of HSE06's gap. In our tests on crystals other than halides to which it gave 4 to 6 eV, HSE06 missed 14 measured band gaps by 0.4 eV on average, nearly always too narrow, and 28 edges of absorption by as much, either way."]}, "run_times": {"this_property": ["HSE06 single point with band energies (66 atoms, 9 k-points, bands at 6 k-points): 40 s on 32 vCPUs (AMD EPYC).", "r²SCAN single point with independent-particle optics (66 atoms, 30 k-points, 398 bands, k·p interpolation between the k-points): 85 s on 16 vCPUs (Intel Xeon).", "r²SCAN single point with independent-particle optics (66 atoms, 30 k-points, 1 k-point for the optics, 112 empty bands): 58 s on 16 vCPUs (AMD EPYC).", "Together these used 59 vCPU-minutes."]}}